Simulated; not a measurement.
{"formula": "SrCa4Ag2", "space_group": "P2_1/m", "property": "relaxed structure and formation energy", "method": {"name": "r²SCAN", "program": "dft", "known_error": "On alloys and other crystals with few anions or none in our tests, it missed measured formation enthalpies by 0.05 eV per atom and volumes by 1.5% on average. Its competing phases and elements may have used any of our builds. Put on one zero, their energies agreed within 0.13 meV per atom in nine of ten, but about one magnetic run in fifty ended in another state."}, "notes": ["A learned potential took the relaxation's first steps, and DFT finished it. No distortion of lower symmetry was looked for, except any that an order of spins or orbitals brings, so the crystal may be unstable against one.", "The hull is built from a list of measured and predicted phases of these elements, in the same method. Most of those were relaxed by a learned potential and then loosely by DFT, which in a few left the potential's cell as it was.", "In our tests the cohesive energies of 22 transition metals missed by 0.4 eV per atom on average, and a compound carries its elements' errors in proportion.", "The states at the Fermi level are averaged over about 0.1 eV.", "A label such as Ca1 counts that element's sites, in the structure's order.", "The formation energy is relative to fcc Sr (ferromagnetic in r²SCAN, unlike the real metal; the moments lower that metal by about 8 meV per Sr atom), fcc Ca and fcc Ag.", "Our list of phases has no other structure of this formula, so none was compared."], "structure": {"cell": {"a": 8.428, "b": 6.887, "c": 8.972, "beta": 112.07}, "sites": [["Sr", "2e", -0.0017, 0.25, 0.152], ["Ca", "2e", 0.3917, 0.25, 0.0187], ["Ca", "2e", 0.6564, 0.25, 0.7346], ["Ca", "4f", 0.2401, 0.5006, 0.5812], ["Ag", "2e", 0.0193, 0.25, 0.7297], ["Ag", "2e", 0.4144, 0.25, 0.3744]], "relaxed_in": "r²SCAN", "before_relaxation": {"source": "a calculated one from the Alexandria database", "space_group": "P2_1/m", "cell": {"a": 8.494, "b": 6.866, "c": 8.923, "beta": 112.04}, "sites": [["Sr", "2e", 0.0001, 0.25, 0.1521], ["Ca", "2e", 0.3934, 0.25, 0.018], ["Ca", "2e", 0.6539, 0.25, 0.7371], ["Ca", "4f", 0.2394, 0.5008, 0.5824], ["Ag", "2e", 0.0185, 0.25, 0.7339], ["Ag", "2e", 0.414, 0.25, 0.3744]]}}, "values": {"formation_energy_eV_per_atom": -0.158, "energy_above_hull_meV_per_atom": 41, "cohesive_energy_eV_per_atom": 2.42, "band_gap_eV": 0.0, "states_at_fermi_level_per_eV_per_atom": 0.83, "unenhanced_sommerfeld_coefficient_mJ_per_K2_per_mol_of_atoms": 1.95, "density_g_per_cm3": 3.19, "volume_Å3_per_atom": 34.47, "magnetic_order": "none", "dimensions_of_bonding": 3, "is_polar": false, "nearest_neighbours_Å": {"Ca–Ag": 3.07, "Sr–Ag": 3.32}, "neighbours": {"Sr": "4 Ag (1 at 3.32, 2 at 3.62 and 1 at 3.86 Å) and 6 Ca at 3.77 to 4.04 Å", "Ca1": "2 Ag at 3.12 and 3.23 Å (119° apart), 1 Sr at 3.92 Å and 9 Ca at 3.97 to 4.19 Å", "Ca2": "4 Ag (1 at 3.07, 1 at 3.11 and 2 at 3.57 Å, the nearest two 105° apart), 5 Ca (2 at 3.68, 2 at 3.69 and 1 at 3.97 Å) and 1 Sr at 3.77 Å", "Ca3": "4 Ag at 3.18 to 3.31 Å, 7 Ca at 3.44 to 4.13 Å and 2 Sr at 4.01 and 4.04 Å", "Ag1": "6 Ca at 3.07 to 3.31 Å and 3 Sr (2 at 3.62 and 1 at 3.86 Å)", "Ag2": "8 Ca at 3.11 to 3.57 Å and 1 Sr at 3.32 Å"}, "lowest_mixture_of_other_formulas": [{"formula": "Ca5Ag3", "space_group": "I4/mcm", "share_of_atoms": 0.762, "formation_energy_eV_per_atom": -0.257, "structure_is_from": "the Materials Project"}, {"formula": "Sr2Ca", "space_group": "P-3m1", "share_of_atoms": 0.214, "formation_energy_eV_per_atom": -0.01, "structure_is_from": "our own calculations"}, {"formula": "Ca", "share_of_atoms": 0.024}], "energy_above_that_mixture_meV_per_atom": 41}, "notes_on_the_results": {"notes": ["No lower state came from starting with parallel or opposed spins. The first, coarse run had moments, which died in the relaxation."]}, "run_times": {"relaxation_and_ground_state": ["The learned potential PET-MAD, first guess at the structure, which DFT may not use (14 atoms): 13 s on 4 vCPUs (AMD EPYC).", "r²SCAN single point, 2 runs (14 atoms): 23 s (72 k-points, light settings) and 78 s (24 k-points, spin-polarised) on 4 vCPUs (AMD EPYC).", "r²SCAN single point, 10 runs (14 atoms): from 16 s to 61 s (both of those: 72 k-points, spin-polarised, light settings) on 16 vCPUs (AMD EPYC), summing to 4.7 min.", "r²SCAN relaxation (14 atoms, 90 k-points, spin-polarised, 4 steps): 64 s on 16 vCPUs (AMD EPYC).", "r²SCAN single point with band energies (14 atoms, 100 k-points, bands at 155 k-points): 24 s on 16 vCPUs (AMD EPYC).", "Together these used 1.8 vCPU-hours."]}}